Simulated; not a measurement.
{"series": "infrared bands: recombinative desorption, as the reaction changes (crystal: Si₀.₂₅Ge₀.₇₅; face: (001)-2×1; cover of the other sites: none; site: neighbouring atoms of two dimers in one row)", "what_changes": "the reaction", "about": "These values are gathered from the members' own records, and the series may have further members that aren't given here. A pair of members is compared in the methods that have both. The methods disagree on it if two put it in opposite orders, each by more than any stated margin, and it's otherwise too close to tell if one is within that margin. Signs are counted likewise. A percentage is null where the mean size is within the margin. Agreement between methods doesn't show that they're right.", "quantities": [{"quantity": "the harmonic wavenumber of the mean A–H stretch of AH, before the step, in cm⁻¹", "methods_and_checks": ["Plane-wave PAW DFT on slabs in VASP 6.6.1, with each method's force constants at its own minimum, for the atoms around the named group alone. In the quantity's name, M stands for an added group's central atom, A for one of the face's own atoms other than C, N, O or a chalcogen, and Hal for a halogen. A mean is over r²SCAN+rVV10's modes of that motion, by our code's assignment, whatever their phase or intensity, so neither it nor a highest mode need be where a member's band peaks. The other methods' modes are matched to those. Anharmonicity, which these values lack, lowers a stretch of H by about 4%, or more if it's hydrogen-bonded. Against 31 measured bands of groups on semiconductors, r²SCAN+rVV10's wavenumbers (with anharmonicity for stretches of H, and otherwise harmonic) are a median 0.6% off, or 12 cm⁻¹, with 12 too high. 30 are within 6%, and the worst is 7% off. Of 23 differences of 20 cm⁻¹ or more between like bands, 23 have the right sign, and their median error is 30%. That passed our marks, which were a median of 2.5%, nine in ten within 6%, four signs in five, and differences to 50%."], "members": [{"member": "Cl* + H* → HCl(g), at neighbouring atoms of two dimers in one row (Si–Cl and Si–H)", "note": "Here it's the mean Si–H stretch of SiH on two Ge and Si.", "r²SCAN+rVV10": 2171.0, "rev-vdW-DF2": 2089.0, "PBEsol": 2103.0}, {"member": "H* + H* → H₂(g), at neighbouring atoms of two dimers in one row (Si–H and Si–H)", "note": "Here it mixes the Si–H stretch of SiH on three Ge (50%) and the Si–H stretch of SiH on two Ge and Si (50%).", "r²SCAN+rVV10": 2151.0, "rev-vdW-DF2": 2066.0, "PBEsol": 2083.0}], "agreement": {"margin": 10.0, "all methods": {"on_each_member's_sign": {"agree": 2, "disagree": 0}, "on_each_pair's_order": {"agree": 1, "disagree": 0}}, "rev-vdW-DF2 against r²SCAN+rVV10": {"on_each_member's_sign": {"agree": 2, "disagree": 0}, "on_each_pair's_order": {"agree": 1, "disagree": 0}, "mean_difference": -83.5, "mean_absolute_difference_as_percent_of_the_mean_size": 3.9, "mean_absolute_difference_in_changes_between_members_as_percent_of_their_mean_size": 15.0}, "PBEsol against r²SCAN+rVV10": {"on_each_member's_sign": {"agree": 2, "disagree": 0}, "on_each_pair's_order": {"agree": 1, "disagree": 0}, "mean_difference": -68.0, "mean_absolute_difference_as_percent_of_the_mean_size": 3.1, "mean_absolute_difference_in_changes_between_members_as_percent_of_their_mean_size": 0.0}}}]}